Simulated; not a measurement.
{"material": "amorphous Ta₈₂Si₁₈ oxide", "family": "optical oxide films and glasses", "design": {"base": "Ta", "second": "Si", "second_percent": 18, "third": null, "third_percent": 0, "fourth": null, "fourth_percent": 0}, "nominal_atomic_percent": {"O": 70.67, "Si": 5.28, "Ta": 24.05}, "method": "One cell of this glass, which learned potentials quenched from the melt and DFT then relaxed. One cell's values scatter about the glass's. Springs kept the hot anions from pairing. So fast a quench leaves more disorder than a real glass has, and the composition may really crystallise or unmix. VASP then calculated the cells in r²SCAN+rVV10 at one k-point, without spin. A learned potential proposes how the ions follow a strain or a field, and directions in which it slides are pinned. That can leave one cell's modulus a fifth too high. The moduli are Voigt's averages, an upper bound. Neighbours are counted within 1.32 times the cation's usual distance to its three nearest anions, and their means are over the cations. The mean bond length averages each kind of bond's median. The formation energy is from the elements' crystals and molecules, with no correction. The electrons' responses are plain r²SCAN's. The spectrum is of independent electrons on a finer mesh, with the empty bands raised by HSE06's shift. Tauc's line is fitted where α is 30,000 to 200,000 per cm, and no gap is given where it ends well below the cells' lowest transitions. The index is at 633 nm, from ε∞ in a finite field, with that spectrum's dispersion.", "check_against_measurements": {"summary": "Against measurements on dense films and bulk glasses of oxides and oxynitrides, this method's mean error, and its root-mean-square error in a change, were: density 1% low and 5% (45 cases); Young's modulus 18% low and 21% (29 cases); index 1% high and 3% (34 cases); dielectric constant κ 3% low and 37% (76 cases); Tauc gap 13% low and 23% (31 cases, and 1 with no value). Over amorphous materials of all sorts, they were 1% high and 2% for 50 bond lengths, and 1% high and 13% for 53 coordination numbers. No formation energy or thermal conductivity was compared.", "properties": {"density": {"bar": "met", "least_change_taken_as_resolved": "12%"}, "Young's modulus": {"bar": "missed, with an error in a change of 21% (23% among films), against a bar of 11% and 64% for predicting no change", "least_change_taken_as_resolved": "26%"}, "refractive index": {"bar": "missed, with an error in a change of 4.1% among films, against a bar of 3.5% and 19% for predicting no change", "least_change_taken_as_resolved": "7%"}, "dielectric constant κ": {"bar": "missed, with an error in a change of 37% (45% among films), against a bar of 15% and 90% for predicting no change", "least_change_taken_as_resolved": "57%"}, "Tauc gap": {"bar": "missed, with an error in a change of 23%, against a bar of 9% and 39% for predicting no change", "least_change_taken_as_resolved": "26%"}, "mean bond length": {"bar": "missed, with an error in a change of 2.7% among films, against a bar of 2% and 22% for predicting no change", "least_change_taken_as_resolved": "4%"}, "mean coordination number": {"bar": "missed, with an error in a change of 13% (15% among films), against a bar of 10% and 69% for predicting no change", "least_change_taken_as_resolved": "17%"}}}, "atoms_in_the_cell": {"O": 72, "Si": 6, "Ta": 24}, "density_g_per_cm3": 6.634, "youngs_modulus_gpa": 86.428, "mean_coordination": 5.167, "mean_bond_length_angstrom": 1.889, "formation_energy_ev_per_atom": -3.011, "static_dielectric_constant": 16.13, "refractive_index": 2.007, "tauc_gap_ev": 4.845, "bulk_modulus_gpa": 64.775, "shear_modulus_gpa": 33.824, "electronic_dielectric_constant": 3.876, "hse06_gap_between_levels_at_gamma_ev": 5.069, "failures": [], "structure_from_the_learned_potential": {"cubic_cell_side_angstrom": 11.258, "positions_angstrom": {"O": [[1.807, 0.888, 7.984], [5.462, 1.635, 3.753], [4.351, 6.489, 9.215], [7.832, 10.753, 8.508], [9.541, 9.461, 3.757], [7.945, 1.086, 2.187], [0.874, 9.093, 3.256], [3.378, 8.862, 4.312], [8.106, 7.84, 10.881], [9.058, 4.501, 8.85], [4.891, 1.292, 8.543], [9.085, 7.327, 5.371], [6.76, 6.054, 1.497], [2.865, 10.695, 2.158], [8.829, 5.475, 11.16], [6.802, 10.011, 0.267], [7.603, 3.866, 4.354], [8.969, 1.009, 10.905], [0.217, 4.98, 0.694], [8.493, 1.101, 4.799], [6.319, 8.69, 8.959], [6.339, 0.969, 6.408], [0.335, 4.152, 7.212], [1.75, 3.895, 2.476], [9.496, 3.16, 0.933], [2.51, 6.312, 4.974], [7.071, 6.652, 6.856], [0.123, 7.169, 9.89], [7.286, 3.54, 10.478], [9.1, 4.998, 6.338], [2.194, 6.644, 2.313], [2.362, 5.927, 10.837], [11.091, 0.294, 3.56], [10.845, 2.259, 8.892], [9.599, 9.779, 10.27], [1.74, 8.511, 0.723], [0.045, 5.417, 4.783], [7.827, 8.361, 2.23], [2.68, 9.276, 8.179], [1.586, 9.956, 6.039], [4.336, 10.715, 6.495], [0.606, 11.042, 9.846], [6.849, 5.89, 9.31], [4.489, 8.41, 1.818], [8.902, 5.613, 2.925], [5.405, 11.064, 2.007], [2.392, 3.897, 5.107], [2.835, 1.642, 3.816], [10.467, 7.328, 1.305], [1.929, 3.5, 9.642], [4.058, 2.156, 1.109], [9.43, 7.09, 8.02], [1.083, 1.685, 5.637], [4.556, 7.794, 6.824], [10.484, 3.218, 3.262], [3.782, 1.994, 6.257], [10.17, 0.107, 6.524], [2.991, 1.048, 10.382], [6.239, 1.32, 11.097], [2.838, 5.079, 7.625], [11.012, 9.132, 8.138], [4.553, 3.773, 10.037], [4.638, 5.009, 3.248], [8.548, 1.988, 7.503], [6.315, 9.476, 3.872], [0.448, 1.781, 0.32], [6.913, 3.35, 2.066], [6.826, 6.803, 4.129], [10.022, 2.982, 5.63], [0.726, 6.89, 7.287], [10.638, 10.308, 1.456], [7.877, 9.755, 5.881]], "Si": [[8.665, 6.517, 6.705], [4.817, 0.965, 6.958], [10.952, 7.544, 8.365], [10.856, 10.03, 3.039], [2.537, 2.285, 5.257], [7.936, 4.907, 9.942]], "Ta": [[7.821, 2.306, 0.592], [8.641, 6.827, 1.173], [10.454, 11.187, 11.103], [9.71, 4.611, 4.39], [1.445, 5.394, 6.354], [7.985, 8.575, 4.379], [1.326, 1.744, 9.617], [6.587, 5.262, 3.138], [4.654, 1.914, 10.36], [2.746, 5.212, 3.427], [9.868, 3.331, 7.668], [8.062, 0.217, 6.819], [0.063, 3.345, 1.482], [10.583, 1.22, 5.116], [0.861, 6.878, 0.366], [4.019, 0.993, 2.497], [5.791, 7.116, 8.2], [3.406, 9.157, 6.167], [6.071, 9.34, 2.011], [3.207, 4.994, 9.484], [1.221, 10.303, 7.856], [7.713, 9.477, 10.055], [2.602, 8.849, 2.457], [7.251, 2.043, 3.628]]}}, "structure_relaxed_by_dft": {"cubic_cell_side_angstrom": 11.233, "positions_angstrom": {"O": [[1.809, 0.911, 7.938], [5.431, 1.613, 3.755], [4.325, 6.524, 9.248], [7.863, 10.725, 8.494], [9.532, 9.466, 3.776], [7.903, 1.05, 2.209], [0.865, 9.053, 3.244], [3.376, 8.854, 4.273], [8.075, 7.806, 10.877], [9.014, 4.471, 8.843], [4.91, 1.293, 8.509], [9.085, 7.288, 5.357], [6.736, 6.035, 1.498], [2.834, 10.683, 2.131], [8.812, 5.443, 11.144], [6.817, 9.984, 0.296], [7.57, 3.843, 4.38], [8.922, 0.954, 10.876], [0.193, 4.959, 0.698], [8.53, 1.072, 4.808], [6.298, 8.693, 8.951], [6.355, 0.957, 6.365], [0.354, 4.15, 7.196], [1.725, 3.899, 2.486], [9.474, 3.103, 0.924], [2.505, 6.352, 4.971], [7.04, 6.654, 6.839], [0.117, 7.17, 9.867], [7.246, 3.514, 10.487], [9.074, 4.974, 6.334], [2.172, 6.66, 2.312], [2.352, 5.879, 10.865], [11.119, 0.309, 3.545], [10.829, 2.262, 8.888], [9.607, 9.694, 10.25], [1.731, 8.515, 0.684], [0.076, 5.394, 4.757], [7.83, 8.328, 2.255], [2.537, 9.268, 8.061], [1.56, 10.01, 5.906], [4.319, 10.701, 6.472], [0.572, 11.014, 9.744], [6.819, 5.882, 9.302], [4.475, 8.399, 1.792], [8.871, 5.573, 2.914], [5.374, 11.036, 2.003], [2.418, 3.924, 5.105], [2.829, 1.665, 3.799], [10.455, 7.301, 1.341], [1.946, 3.487, 9.606], [4.052, 2.19, 1.09], [9.386, 7.056, 8.025], [1.099, 1.723, 5.629], [4.516, 7.801, 6.828], [10.449, 3.192, 3.259], [3.807, 2.017, 6.235], [10.245, 0.102, 6.548], [3.006, 1.015, 10.352], [6.216, 1.265, 11.081], [2.864, 5.097, 7.618], [10.912, 9.124, 8.063], [4.586, 3.784, 9.999], [4.616, 4.999, 3.249], [8.551, 1.98, 7.472], [6.31, 9.458, 3.884], [0.453, 1.744, 0.31], [6.913, 3.318, 2.093], [6.813, 6.775, 4.133], [10.021, 2.985, 5.617], [0.709, 6.885, 7.276], [10.598, 10.292, 1.457], [7.897, 9.719, 5.892]], "Si": [[8.632, 6.497, 6.697], [4.83, 0.965, 6.925], [10.904, 7.545, 8.347], [10.841, 10.017, 3.035], [2.557, 2.307, 5.246], [7.894, 4.883, 9.934]], "Ta": [[7.791, 2.257, 0.605], [8.625, 6.787, 1.187], [10.437, 11.138, 11.056], [9.698, 4.599, 4.394], [1.464, 5.407, 6.355], [7.976, 8.544, 4.366], [1.344, 1.726, 9.598], [6.566, 5.232, 3.139], [4.659, 1.916, 10.328], [2.727, 5.219, 3.433], [9.86, 3.33, 7.659], [8.079, 0.204, 6.803], [0.063, 3.32, 1.472], [10.587, 1.223, 5.097], [0.856, 6.876, 0.369], [3.987, 0.999, 2.467], [5.756, 7.117, 8.191], [3.358, 9.155, 6.143], [6.061, 9.319, 2.013], [3.216, 4.993, 9.489], [1.092, 10.347, 7.71], [7.711, 9.445, 10.044], [2.596, 8.821, 2.443], [7.223, 2.019, 3.661]]}}, "run_times": ["melt and quench on the learned potential PET-MAD-S 1.6, 6 runs (99 to 102 atoms): 7,066 to 9,658 s each on 4 vCPUs (AMD EPYC).", "r²SCAN+rVV10 relaxation in VASP, 6 runs (99 to 102 atoms): 290 to 2,780 s each on 16 vCPUs (AMD EPYC, Intel Xeon).", "r²SCAN response to a field in VASP, 4 runs (99 to 102 atoms): 1,346 to 3,065 s each on 16 vCPUs (AMD EPYC, Intel Xeon).", "r²SCAN response to a field in VASP (again, by damped steps, as the Born charges had missed their sum rule), 2 runs (99 atoms): 4,048 to 5,493 s each on 16 vCPUs (AMD EPYC).", "r²SCAN+rVV10 force constants in VASP, 4 runs (99 to 102 atoms): 420 to 906 s each on 16 vCPUs (AMD EPYC, Intel Xeon).", "r²SCAN+rVV10 elastic constants in VASP, 5 runs (99 to 102 atoms): 824 to 1,738 s each on 16 vCPUs (AMD EPYC, Intel Xeon).", "HSE06 levels in VASP, 4 runs (99 to 102 atoms): 194 to 298 s each on 16 vCPUs (AMD EPYC, Intel Xeon).", "r²SCAN optical spectrum in VASP, 4 runs (99 to 102 atoms): 552 to 1,237 s each on 16 vCPUs (AMD EPYC, Intel Xeon).", "r²SCAN+rVV10 elastic constants in VASP, with no result: 1,776 s on 16 vCPUs (AMD EPYC)."]}